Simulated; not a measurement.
{"formula": "Rb2CeNp2S6", "space_group": "C2/m", "property": "magnetic ground state among collinear orders", "method": {"name": "r²SCAN+rVV10", "program": "dft", "known_error": "On compounds of Ce, Yb and the actinides in our tests, it told rightly whether a magnet has a net moment or is an antiferromagnet in 29 of 41, and gave moments to 30 of 43 that have no magnetic order."}, "notes": ["The moments are spins alone, and a site's is that within a sphere whose radius is about 0.4 of its atom's shortest bond.", "A label such as S1 counts that element's sites, in the structure's order.", "The values with spin–orbit coupling rest on a further run, with no atom moved and the spins started along c. All the others leave it out. A small change in Ce's spin doesn't show that the coupling matters little.", "r²SCAN leaves the 4f electron of trivalent Ce at the Fermi level, which can make an insulator a metal. A partly filled 4f shell has several states in r²SCAN, and a calculation can end in one that is up to 0.1 eV per atom above the lowest.", "A partly filled 5f shell has several states in r²SCAN, and a calculation can end in one that is up to 0.1 eV per atom above the lowest, with another gap and another ranking of the magnetic orders.", "The moments on neptunium are the spins alone, without the orbital moment, which opposes the spin and is usually as large or larger. The real moments on neptunium, and their order, may be quite different, or they may vanish.", "r²SCAN puts the filled 5f levels of neptunium too high and the empty ones too low, so the real gap may be much wider than r²SCAN's.", "The moment on Ce is the spin alone, without the orbital moment, which opposes the spin and is usually larger."], "caution": "Some of these results are doubtful; see the notes after them.", "structure": {"cell": {"a": 7.101, "b": 12.3, "c": 8.069, "beta": 106.96}, "sites": [["Rb", "4g", 0, 0.1669, 0], ["Ce", "2c", 0, 0, 0.5], ["Np", "4h", 0, 0.3342, 0.5], ["S", "4i", 0.2682, 0, 0.3096], ["S", "8j", 0.2286, 0.1679, 0.6895]], "relaxed_in": "r²SCAN+rVV10", "starting_structure": "a calculated one from the Alexandria database"}, "values": {"magnetic_order": "ferromagnetic", "kind_of_order_is_decided_in_this_method": false, "net_moment_μB_per_formula_unit": 8.0, "magnetisation_T": 0.28, "site_moments_μB": {"Ce": 0.64, "Np": 3.45, "S1": -0.06, "S2": -0.06}, "with_spin_orbit": {"sizes_of_spin_moments_μB": {"Ce": 0.65, "Np": 3.29}, "net_spin_moment_μB_per_formula_unit": 7.73}, "without_it_on_the_same_k_points": {"sizes_of_spin_moments_μB": {"Ce": 0.64, "Np": 3.45}, "net_spin_moment_μB_per_formula_unit": 8.0}, "list_of_orders": null}, "ground_state": {"method": "r²SCAN+rVV10", "program": "dft", "energy_above_hull_meV_per_atom": 25}, "notes_on_the_results": {"notes": ["A run with spin–orbit coupling can settle in several states, so it was started both afresh and from the saved density of a run without the coupling. The start from the density gives the values with the coupling, since it ended 25 meV per Ce or Np atom below the fresh start, which had no gap, or one under 0.05 eV. These starts can't rule out a still lower state. Each run that read the density was on the DFT code, and its time includes a repeat of the run that saved it.", "The magnetic order is undecided, since the lowest states are too close to rank with confidence. One of them has opposed spins and no net moment, and the values are for another.", "This is the lowest state found from 16 collinear starts. With the full k-points, and relaxed only where that promised a gain, the best other state lies within 0.1 meV per Ce or Np atom of it.", "The runs that ranked the magnetic orders may have filled the f orbitals differently, so the energies of the first, rougher runs aren't listed."]}}